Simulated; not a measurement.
{"series": "A free film of a compound in the phase monoclinic (P2₁/c) with (001) faces, 6 layers of cations thick, at its crystal's own lattice, with 1 × (HF taken up) on each face of the cell", "what_changes": "the compound", "about": "These values are gathered from the members' own records, and the series may have further members that aren't given here. A pair of members is compared in the methods that have both. The methods disagree on it if two put it in opposite orders, each by more than any stated margin, and it's otherwise too close to tell if one is within that margin. Signs are counted likewise. A percentage is null where the mean size is within the margin. Agreement between methods doesn't show that they're right.", "quantities": [{"quantity": "the mean surface energy of its two faces, against free HF at 0 K, in J/m²", "methods_and_checks": ["Single points, in VASP unless another code is named, on r²SCAN+rVV10 structures that the learned potential PET-MAD searched, at 0 K with static nuclei. One-shot HSE06 is HSE06's energy and levels on r²SCAN+rVV10's orbitals, without self-consistency. It hasn't been checked against measurements. A search with twice the effort, from another seed, found a lower form, by over 0.02 J/m², in 3 of 34 films with an ending or moved ions that keep their phase. The largest gain was 0.09 J/m², or 8% of their mean surface energy. The records give the forms so found, but a film with no such start may have missed as much."], "members": [{"member": "HfO2", "r²SCAN+rVV10": 0.355, "r²SCAN": 0.181, "PBEsol": 0.184, "LDA": 0.185, "one-shot HSE06": 0.178, "HSE06": 0.175}, {"member": "ZrO2", "r²SCAN+rVV10": 0.265, "r²SCAN": 0.105, "PBEsol": 0.126, "LDA": 0.133, "one-shot HSE06": 0.112, "HSE06": 0.109}, {"member": "Hf0.5Zr0.5O2", "r²SCAN+rVV10": 0.305, "r²SCAN": 0.137, "PBEsol": 0.152, "LDA": 0.157, "one-shot HSE06": 0.141, "HSE06": 0.138}], "agreement": {"margin": 0.02, "all methods": {"on_each_member's_sign": {"agree": 3, "disagree": 0}, "on_each_pair's_order": {"agree": 3, "disagree": 0}}, "r²SCAN against r²SCAN+rVV10": {"on_each_member's_sign": {"agree": 3, "disagree": 0}, "on_each_pair's_order": {"agree": 3, "disagree": 0}, "mean_difference": -0.167, "mean_absolute_difference_as_percent_of_the_mean_size": 54.3, "mean_absolute_difference_in_changes_between_members_as_percent_of_their_mean_size": 15.6}, "PBEsol against r²SCAN+rVV10": {"on_each_member's_sign": {"agree": 3, "disagree": 0}, "on_each_pair's_order": {"agree": 3, "disagree": 0}, "mean_difference": -0.154, "mean_absolute_difference_as_percent_of_the_mean_size": 50.1, "mean_absolute_difference_in_changes_between_members_as_percent_of_their_mean_size": 35.6}, "LDA against r²SCAN+rVV10": {"on_each_member's_sign": {"agree": 3, "disagree": 0}, "on_each_pair's_order": {"agree": 3, "disagree": 0}, "mean_difference": -0.15, "mean_absolute_difference_as_percent_of_the_mean_size": 48.6, "mean_absolute_difference_in_changes_between_members_as_percent_of_their_mean_size": 42.2}, "one-shot HSE06 against r²SCAN+rVV10": {"on_each_member's_sign": {"agree": 3, "disagree": 0}, "on_each_pair's_order": {"agree": 3, "disagree": 0}, "mean_difference": -0.165, "mean_absolute_difference_as_percent_of_the_mean_size": 53.4, "mean_absolute_difference_in_changes_between_members_as_percent_of_their_mean_size": 26.7}, "HSE06 against r²SCAN+rVV10": {"on_each_member's_sign": {"agree": 3, "disagree": 0}, "on_each_pair's_order": {"agree": 3, "disagree": 0}, "mean_difference": -0.168, "mean_absolute_difference_as_percent_of_the_mean_size": 54.4, "mean_absolute_difference_in_changes_between_members_as_percent_of_their_mean_size": 26.7}}}, {"quantity": "the film's energy over the compound's usual crystal, against free HF at 0 K, in meV per cation", "methods_and_checks": ["Single points, in VASP unless another code is named, on r²SCAN+rVV10 structures that the learned potential PET-MAD searched, at 0 K with static nuclei. One-shot HSE06 is HSE06's energy and levels on r²SCAN+rVV10's orbitals, without self-consistency. It hasn't been checked against measurements. A search with twice the effort, from another seed, found a lower form, by over 0.02 J/m², in 3 of 34 films with an ending or moved ions that keep their phase. The largest gain was 0.09 J/m², or 8% of their mean surface energy. The records give the forms so found, but a film with no such start may have missed as much."], "members": [{"member": "HfO2", "r²SCAN+rVV10": 97.5, "r²SCAN": 49.7, "PBEsol": 50.5, "LDA": 50.8, "one-shot HSE06": 48.8, "HSE06": 47.9}, {"member": "ZrO2", "r²SCAN+rVV10": 74.1, "r²SCAN": 29.2, "PBEsol": 35.1, "LDA": 37.2, "one-shot HSE06": 31.4, "HSE06": 30.5}, {"member": "Hf0.5Zr0.5O2", "r²SCAN+rVV10": 84.9, "r²SCAN": 38.4, "PBEsol": 42.2, "LDA": 43.8, "one-shot HSE06": 39.1, "HSE06": 38.2}], "agreement": {"margin": 3.0, "all methods": {"on_each_member's_sign": {"agree": 3, "disagree": 0}, "on_each_pair's_order": {"agree": 3, "disagree": 0}}, "r²SCAN against r²SCAN+rVV10": {"on_each_member's_sign": {"agree": 3, "disagree": 0}, "on_each_pair's_order": {"agree": 3, "disagree": 0}, "mean_difference": -46.4, "mean_absolute_difference_as_percent_of_the_mean_size": 54.3, "mean_absolute_difference_in_changes_between_members_as_percent_of_their_mean_size": 12.4}, "PBEsol against r²SCAN+rVV10": {"on_each_member's_sign": {"agree": 3, "disagree": 0}, "on_each_pair's_order": {"agree": 3, "disagree": 0}, "mean_difference": -42.9, "mean_absolute_difference_as_percent_of_the_mean_size": 50.2, "mean_absolute_difference_in_changes_between_members_as_percent_of_their_mean_size": 34.2}, "LDA against r²SCAN+rVV10": {"on_each_member's_sign": {"agree": 3, "disagree": 0}, "on_each_pair's_order": {"agree": 3, "disagree": 0}, "mean_difference": -41.6, "mean_absolute_difference_as_percent_of_the_mean_size": 48.6, "mean_absolute_difference_in_changes_between_members_as_percent_of_their_mean_size": 41.9}, "one-shot HSE06 against r²SCAN+rVV10": {"on_each_member's_sign": {"agree": 3, "disagree": 0}, "on_each_pair's_order": {"agree": 3, "disagree": 0}, "mean_difference": -45.7, "mean_absolute_difference_as_percent_of_the_mean_size": 53.5, "mean_absolute_difference_in_changes_between_members_as_percent_of_their_mean_size": 25.6}, "HSE06 against r²SCAN+rVV10": {"on_each_member's_sign": {"agree": 3, "disagree": 0}, "on_each_pair's_order": {"agree": 3, "disagree": 0}, "mean_difference": -46.6, "mean_absolute_difference_as_percent_of_the_mean_size": 54.5, "mean_absolute_difference_in_changes_between_members_as_percent_of_their_mean_size": 25.6}}}, {"quantity": "the film's gap, in eV", "methods_and_checks": ["Single points, in VASP unless another code is named, on r²SCAN+rVV10 structures that the learned potential PET-MAD searched, at 0 K with static nuclei. One-shot HSE06 is HSE06's energy and levels on r²SCAN+rVV10's orbitals, without self-consistency. The crystals' ionisation energies in HSE06, one-shot or self-consistent, against 9 from photoemission on oxides and GaN: 7% off on average (our mark is 10%), and 3 are too large in size; the changes between them are 71% off (mark 50%), and 24 of 27 go the right way. This missed our marks. A search with twice the effort, from another seed, found a lower form, by over 0.02 J/m², in 3 of 34 films with an ending or moved ions that keep their phase. The largest gain was 0.09 J/m², or 8% of their mean surface energy. The records give the forms so found, but a film with no such start may have missed as much. With hydrogen on the faces, the levels depend on which of several nearly tied arrangements is lowest. In 33 of our first 94 watered films with several forms, those within 0.1 eV of each other differed by over 0.5 eV in the vacuum's step, and by up to 1.9 eV, or 30% of an ionisation energy. One-shot gaps are wider than self-consistent ones by 10% in TiO2, 32% in CeO2, and within 5% of them in our other compounds that had both."], "members": [{"member": "HfO2", "r²SCAN+rVV10": 4.71, "one-shot HSE06": 5.93, "HSE06": 5.83}, {"member": "ZrO2", "r²SCAN+rVV10": 4.27, "one-shot HSE06": 5.46, "HSE06": 5.37}, {"member": "Hf0.5Zr0.5O2", "r²SCAN+rVV10": 4.44, "one-shot HSE06": 5.65, "HSE06": 5.55}], "agreement": {"margin": 0.05, "all methods": {"on_each_member's_sign": {"agree": 3, "disagree": 0}, "on_each_pair's_order": {"agree": 3, "disagree": 0}}, "one-shot HSE06 against r²SCAN+rVV10": {"on_each_member's_sign": {"agree": 3, "disagree": 0}, "on_each_pair's_order": {"agree": 3, "disagree": 0}, "mean_difference": 1.21, "mean_absolute_difference_as_percent_of_the_mean_size": 27.0, "mean_absolute_difference_in_changes_between_members_as_percent_of_their_mean_size": 6.8}, "HSE06 against r²SCAN+rVV10": {"on_each_member's_sign": {"agree": 3, "disagree": 0}, "on_each_pair's_order": {"agree": 3, "disagree": 0}, "mean_difference": 1.11, "mean_absolute_difference_as_percent_of_the_mean_size": 24.8, "mean_absolute_difference_in_changes_between_members_as_percent_of_their_mean_size": 4.5}}}, {"quantity": "the crystal's ionisation energy through the film's faces, as their mean, in eV", "methods_and_checks": ["Single points, in VASP unless another code is named, on r²SCAN+rVV10 structures that the learned potential PET-MAD searched, at 0 K with static nuclei. One-shot HSE06 is HSE06's energy and levels on r²SCAN+rVV10's orbitals, without self-consistency. The crystals' ionisation energies in HSE06, one-shot or self-consistent, against 9 from photoemission on oxides and GaN: 7% off on average (our mark is 10%), and 3 are too large in size; the changes between them are 71% off (mark 50%), and 24 of 27 go the right way. This missed our marks. A search with twice the effort, from another seed, found a lower form, by over 0.02 J/m², in 3 of 34 films with an ending or moved ions that keep their phase. The largest gain was 0.09 J/m², or 8% of their mean surface energy. The records give the forms so found, but a film with no such start may have missed as much. With hydrogen on the faces, the levels depend on which of several nearly tied arrangements is lowest. In 33 of our first 94 watered films with several forms, those within 0.1 eV of each other differed by over 0.5 eV in the vacuum's step, and by up to 1.9 eV, or 30% of an ionisation energy. One-shot gaps are wider than self-consistent ones by 10% in TiO2, 32% in CeO2, and within 5% of them in our other compounds that had both."], "members": [{"member": "HfO2", "r²SCAN+rVV10": 7.87, "one-shot HSE06": 8.61, "HSE06": 8.62}, {"member": "ZrO2", "r²SCAN+rVV10": 7.8, "one-shot HSE06": 8.53, "HSE06": 8.55}, {"member": "Hf0.5Zr0.5O2", "r²SCAN+rVV10": 7.83, "one-shot HSE06": 8.56, "HSE06": 8.57}], "agreement": {"margin": 0.05, "all methods": {"on_each_member's_sign": {"agree": 3, "disagree": 0}, "on_each_pair's_order": {"agree": 1, "disagree": 0, "too_close_to_tell": 2}}, "one-shot HSE06 against r²SCAN+rVV10": {"on_each_member's_sign": {"agree": 3, "disagree": 0}, "on_each_pair's_order": {"agree": 1, "disagree": 0, "too_close_to_tell": 2}, "mean_difference": 0.733, "mean_absolute_difference_as_percent_of_the_mean_size": 9.4, "mean_absolute_difference_in_changes_between_members_as_percent_of_their_mean_size": null}, "HSE06 against r²SCAN+rVV10": {"on_each_member's_sign": {"agree": 3, "disagree": 0}, "on_each_pair's_order": {"agree": 1, "disagree": 0, "too_close_to_tell": 2}, "mean_difference": 0.747, "mean_absolute_difference_as_percent_of_the_mean_size": 9.5, "mean_absolute_difference_in_changes_between_members_as_percent_of_their_mean_size": null}}}, {"quantity": "the energy of the change from the bare film, against free HF at 0 K, in eV for each (HF taken up)", "methods_and_checks": ["Single points, in VASP unless another code is named, on r²SCAN+rVV10 structures that the learned potential PET-MAD searched, at 0 K with static nuclei. One-shot HSE06 is HSE06's energy and levels on r²SCAN+rVV10's orbitals, without self-consistency. It hasn't been checked against measurements. A search with twice the effort, from another seed, found a lower form, by over 0.02 J/m², in 3 of 34 films with an ending or moved ions that keep their phase. The largest gain was 0.09 J/m², or 8% of their mean surface energy. The records give the forms so found, but a film with no such start may have missed as much."], "members": [{"member": "HfO2", "r²SCAN+rVV10": -2.761, "r²SCAN": -2.61, "PBEsol": -2.493, "LDA": -2.967, "one-shot HSE06": -2.367, "HSE06": -2.365}, {"member": "ZrO2", "r²SCAN+rVV10": -2.614, "r²SCAN": -2.471, "PBEsol": -2.381, "LDA": -2.859, "one-shot HSE06": -2.285, "HSE06": -2.29}, {"member": "Hf0.5Zr0.5O2", "r²SCAN+rVV10": -2.688, "r²SCAN": -2.544, "PBEsol": -2.436, "LDA": -2.903, "one-shot HSE06": -2.328, "HSE06": -2.329}], "agreement": {"margin": 0.03, "all methods": {"on_each_member's_sign": {"agree": 3, "disagree": 0}, "on_each_pair's_order": {"agree": 3, "disagree": 0}}, "r²SCAN against r²SCAN+rVV10": {"on_each_member's_sign": {"agree": 3, "disagree": 0}, "on_each_pair's_order": {"agree": 3, "disagree": 0}, "mean_difference": 0.146, "mean_absolute_difference_as_percent_of_the_mean_size": 5.4, "mean_absolute_difference_in_changes_between_members_as_percent_of_their_mean_size": 5.4}, "PBEsol against r²SCAN+rVV10": {"on_each_member's_sign": {"agree": 3, "disagree": 0}, "on_each_pair's_order": {"agree": 3, "disagree": 0}, "mean_difference": 0.251, "mean_absolute_difference_as_percent_of_the_mean_size": 9.3, "mean_absolute_difference_in_changes_between_members_as_percent_of_their_mean_size": 23.8}, "LDA against r²SCAN+rVV10": {"on_each_member's_sign": {"agree": 3, "disagree": 0}, "on_each_pair's_order": {"agree": 3, "disagree": 0}, "mean_difference": -0.222, "mean_absolute_difference_as_percent_of_the_mean_size": 8.3, "mean_absolute_difference_in_changes_between_members_as_percent_of_their_mean_size": 26.5}, "one-shot HSE06 against r²SCAN+rVV10": {"on_each_member's_sign": {"agree": 3, "disagree": 0}, "on_each_pair's_order": {"agree": 3, "disagree": 0}, "mean_difference": 0.361, "mean_absolute_difference_as_percent_of_the_mean_size": 13.4, "mean_absolute_difference_in_changes_between_members_as_percent_of_their_mean_size": 44.2}, "HSE06 against r²SCAN+rVV10": {"on_each_member's_sign": {"agree": 3, "disagree": 0}, "on_each_pair's_order": {"agree": 3, "disagree": 0}, "mean_difference": 0.36, "mean_absolute_difference_as_percent_of_the_mean_size": 13.4, "mean_absolute_difference_in_changes_between_members_as_percent_of_their_mean_size": 49.0}}}, {"quantity": "the mean surface stress, in N/m", "methods_and_checks": ["Single points, in VASP unless another code is named, on r²SCAN+rVV10 structures that the learned potential PET-MAD searched, at 0 K with static nuclei. One-shot HSE06 is HSE06's energy and levels on r²SCAN+rVV10's orbitals, without self-consistency. It hasn't been checked against measurements. A search with twice the effort, from another seed, found a lower form, by over 0.02 J/m², in 3 of 34 films with an ending or moved ions that keep their phase. The largest gain was 0.09 J/m², or 8% of their mean surface energy. The records give the forms so found, but a film with no such start may have missed as much."], "members": [{"member": "HfO2", "r²SCAN+rVV10": 1.47}, {"member": "ZrO2", "r²SCAN+rVV10": 1.27}, {"member": "Hf0.5Zr0.5O2", "r²SCAN+rVV10": 1.38}]}]}